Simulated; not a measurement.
{"formula": "Ge2ON2", "space_group": "Cc", "property": "orbital make-up of the electronic states", "method": {"name": "r²SCAN, with Löwdin's projections of the states", "program": "our DFT code", "known_error": "In our tests on 61 crystals, our DFT code and VASP agreed within 0.05 eV on a centre and 1 point on a share nine times in ten, but another choice of orbitals often changes a share by 10 to 60% of itself, and typically moves a centre by 0.1 eV, or by 0.3 for an early metal's d and 0.7 for a metal's p."}, "notes": ["Our DFT code projects the states on free atoms' orbitals, made orthogonal by Löwdin's method, and our own script averages over energy, so counts and shares are approximate.", "A shell's centre is the mean energy of the middle 80% of its filled states, over all its element's atoms, and its marks are the means around their 10% and 90% points. Its count includes its share of the bonds, so a formally empty shell has one too.", "What a shell has below the lowest energy that is counted, as in the 2s bands of N, O and F, is left out, so its count can be short.", "Energies are from the valence-band top, and states are counted down to −12 eV, or −17 for Ge 4s. A shell may have gaps between its marks, so its centre is a mean and needn't be a level. Weight in a distant band can pull a mark far out, and the centre too.", "The shares of the highest filled and the lowest empty state are means over any states that are degenerate with them. Those within 0.3 eV can differ, since a flatter band nearby can outweigh that state.", "The rest of the states lies in shells that aren't named, such as most elements' outer s, or in no orbital, as between the atoms.", "The remaining notes are on the crystal's structure and ground state.", "The gap in r²SCAN is typically 20 to 30% too narrow, by our tests."], "caution": "The crystal's structure or ground state is in some doubt; see the notes after the results.", "values": {"filled_shells": {"Ge 4s": {"electrons_per_atom": 0.8, "centre_eV": -9.44, "lower_mark_eV": -15.9, "upper_mark_eV": -5.2}, "Ge 4p": {"electrons_per_atom": 1.1, "centre_eV": -4.32, "lower_mark_eV": -6.8, "upper_mark_eV": -1.9}, "O 2p": {"electrons_per_atom": 5.0, "centre_eV": -2.82, "lower_mark_eV": -6.6, "upper_mark_eV": -1.0}, "N 2p": {"electrons_per_atom": 4.4, "centre_eV": -2.91, "lower_mark_eV": -7.3, "upper_mark_eV": -0.4}}, "shares_within_0.3_eV_of_the_valence_band_top_percent": {"N 2p": 82, "O 2p": 13, "Ge 4p": 2, "the rest": 3}, "shares_within_0.3_eV_of_the_conduction_band_bottom_percent": {"Ge 4s": 52, "O 2p": 5, "N 2p": 5, "Ge 4p": 4, "the rest": 35}, "shares_of_the_highest_filled_state_percent": {"N 2p": 84, "O 2p": 11, "Ge 4p": 1, "the rest": 3}, "shares_of_the_lowest_empty_state_percent": {"Ge 4s": 55, "O 2p": 5, "N 2p": 3, "Ge 4p": 2, "the rest": 36}}, "structure": {"cell": {"a": 9.84, "b": 5.405, "c": 5.899, "beta": 122.33}, "sites": [["Ge", "4a", 0, 0.0728, 0], ["Ge", "4a", 0.1722, 0.4167, 0.491], ["O", "4a", 0.1697, 0.1238, 0.6235], ["N", "4a", 0.0807, 0.3833, 0.1259], ["N", "4a", 0.3807, 0.4798, 0.1396]], "relaxed_in": "r²SCAN", "starting_structure": "a calculated one from the Alexandria database"}, "ground_state": {"method": "r²SCAN", "program": "our DFT code", "energy_above_hull_meV_per_atom": 36, "magnetic_order": "none"}, "notes_on_the_results": {"notes": ["The remaining notes are on the crystal's structure and ground state.", "Another structure of this formula, a measured one (COD 1001224) in space group Cmc2_1, lies 31 meV per atom below the crystal."]}, "run_times": {"this_property": ["Our DFT code, r²SCAN single point with density of states (10 atoms, 180 k-points, 1,859-point k-mesh for the density of states): 28 s on 16 vCPUs (AMD EPYC)."]}}